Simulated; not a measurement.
{"formula": "Ca5Ag4Ga", "space_group": "P4/mmm", "property": "Bader charges", "method": {"name": "r²SCAN, with Bader's analysis of the density", "program": "our DFT code", "known_error": "In our tests on over 100 crystals, our DFT code's and VASP's mean charges of an element differed by 0.01 e in the median, and by about 0.3 e at most, in perchlorates, where our DFT code's match a calculation with all the electrons."}, "notes": ["A Bader charge is not an oxidation state: in a salt it's usually smaller, and in an alloy it also counts how the atoms share the space.", "Our own script averages the atoms' charges, and gives any maximum of the density on a bond between two like atoms of a non-metal or metalloid to those atoms.", "Electrons between the atoms, as in an electride, count as an atom's unless the density has a maximum there."], "structure": {"cell": {"a": 3.642, "c": 18.756}, "sites": [["Ca", "1a", 0, 0, 0], ["Ca", "2g", 0, 0, 0.2], ["Ca", "2g", 0, 0, 0.4021], ["Ag", "2h", 0.5, 0.5, 0.0993], ["Ag", "2h", 0.5, 0.5, 0.3008], ["Ga", "1d", 0.5, 0.5, 0.5]], "relaxed_in": "r²SCAN", "starting_structure": "a calculated one from the Alexandria database"}, "values": {"mean_charges_e": {"Ca": 1.33, "Ag": -1.31, "Ga": -1.43}, "mean_basin_volumes_Å3": {"Ca": 15.1, "Ag": 34.7, "Ga": 34.9}}, "ground_state": {"method": "r²SCAN", "program": "our DFT code", "energy_above_hull_meV_per_atom": 34, "magnetic_order": "none"}, "run_times": {"this_property": ["Our DFT code, r²SCAN single point with Bader charges (10 atoms, 392 k-points): 33 s on 4 vCPUs (AMD EPYC)."]}}